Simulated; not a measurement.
{"property": "adsorption energy beyond DFT", "adsorbate": "PH3", "adsorbate_name": "phosphine", "adsorbate_formula": "H3P", "surface": "a free monolayer of MoS₂", "series": ["Adsorption of the hydrides of Si, P, S and Cl on a free monolayer of MoS₂, changing the element", "Adsorption of the hydrides of group 15 on a free monolayer of MoS₂, changing the element", "Adsorption of the compounds MH3 on a free monolayer of MoS₂, changing the central atom M", "Adsorption of PH3 on layered materials, changing the material"], "definition": "The energy of the slab with one adsorbate, less those of the relaxed clean slab and the free adsorbate, so that a negative one means binding. It has no zero-point, thermal or spin–orbit term.", "slab": "The sheet has the bulk crystal's lattice, and one atom is held so that it can't drift. Its cell has 32 S and 16 Mo, and one adsorbate on one side, which is 0.72 per nm².", "structures": "A value beyond DFT is from single points on r²SCAN+rVV10's lattice and structures, and not at its own minimum. The structure with the adsorbate is the lowest found in which it stays whole, from poses that learned potentials proposed. No atom of it is within bonding distance of the surface, and it has no ordinary hydrogen bond.", "methods": {"RPA": "Exact exchange and the RPA's correlation on PBEsol's orbitals, with PAW, cutoffs of 570 eV for the orbitals and 200 eV for the response, and the DFT code's own corrections for that cutoff and for the mesh. It takes the whole slab, without spin, in a cell 18 Å high, with the k-point (0.5, 0.5), and the free adsorbate in a box. rSE adds renormalised single excitations.", "the functionals": "Plane-wave PAW DFT, with a dipole correction and Gaussian smearing of 0.01 eV, extrapolated to none. r²SCAN+rVV10 relaxed the slabs at a cutoff of 570 eV with a shifted 2×2 mesh. rev-vdW-DF2, RPBE-D3, HSE06-D3 and ωB97M-V are self-consistent single points on those structures, at 510 eV (570 for ωB97M-V). D3 is the dftd3 library's, with zero damping for RPBE and Becke–Johnson damping for HSE06. The free adsorbate is in a box, at Γ. The DFT code's cutoffs are the middle of a smooth edge, and its single points have its search for lower electronic states. The slab's runs have no spin, and that with the adsorbate was tested for a magnetic state."}, "known_errors": {"beyond DFT": "This sort of face and adsorbate is unchecked against measurements. In 76 adsorptions on covalent faces, mostly weak ones (with a median of 0.4 eV), correcting a cluster to CCSD(T) moved RPA+rSE by 0.03 eV (6%) on average, and the RPA alone lay 0.09 eV (17%) from the result. In tests of convergence alone, a finer mesh or a higher response cutoff moved the RPA by 0.01 eV (1%) on average.", "the functionals": "Against 9 measured energies of hydrocarbons, N₂ and CO on graphite or graphene, r²SCAN+rVV10 passed our check. It missed them by 0.01 eV on average (3% of their mean), and changes between like cases by 0.02 eV (7%). The other methods' errors in the energies were 6% in rev-vdW-DF2 and 6% in RPBE-D3. None of those adsorbates had P, so this case counts as unchecked. In 76 adsorptions of molecules on silicon and, less often, its oxide and nitride, mostly weak ones, the mean differences from our values corrected to CCSD(T) were 8% (0.05 eV) for r²SCAN+rVV10, 10% for rev-vdW-DF2, 12% for ωB97M-V, 15% for RPBE-D3 and 17% for HSE06-D3. In 70 random cases, two searches that were at least as thorough as this one differed by over 0.05 eV in five (by up to 1.2 eV, or about 50%), and in a sixth only one of them found a minimum with the molecule whole. So a lower structure is missed in a few per cent or more. In 25 cases, 1.3 to 2 times the area moved the energy by 0.02 eV on average (1%), and 0.19 at most. In 27 cases on nine crystalline faces, a slab half as thick again moved it by 0.01 eV on average (1%) and 0.08 at most, but on rutile TiO₂(110) the thickness moved it by up to 0.3 eV (12%)."}, "adsorption_energy_eV": {"RPA+rSE": -0.17, "RPA": -0.14, "r²SCAN+rVV10": -0.18, "rev-vdW-DF2": -0.19, "RPBE-D3": -0.2, "HSE06-D3": -0.29, "ωB97M-V": -0.22}, "agreement": "All the methods agree on the sign.", "parts_of_RPA+rSE_eV": {"without_correlation": 0.2, "RPA_correlation": -0.34, "single_excitations": -0.03}, "structure": {"about": "In Å, from the slab's nearest atom, with z along the outward normal.", "cell_ang": [[12.693, 0.0, 0.0], [-6.346, 10.992, 0.0], [0.0, 0.0, 20.0]], "adsorbate": ["P -0.23 1.14 3.27", "H 0.24 -0.20 3.37", "H -0.61 1.19 4.64", "H -1.52 0.73 2.85"], "nearest_atoms_of_the_slab": ["S 0.00 0.00 0.00", "S -3.17 0.00 0.01", "S -1.59 2.75 0.01", "S 1.59 2.75 0.01", "Mo -1.59 0.92 -1.55", "S 1.58 -2.75 0.00", "S 3.17 0.00 0.01", "S -1.59 -2.75 0.01", "S -4.76 2.75 0.01", "Mo 1.59 0.92 -1.55"]}, "run_times": ["the RPA on PBEsol's orbitals, in the DFT code, 2 runs (48 to 52 atoms): 41 to 45 s each on one H200.", "the RPA on PBEsol's orbitals, in the DFT code (4 atoms): 15 s on one H100."]}